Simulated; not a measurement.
{"formula": "Cs3NaPb4", "space_group": "Cmcm", "property": "effective masses", "method": {"name": "r²SCAN without spin–orbit coupling or phonons, as the bare bands' conductivity masses, averaged over each edge's carriers at 300 K", "program": "The DFT code and BoltzTraP2 26.3.1", "known_error": "In our tests against HSE06 with spin–orbit coupling, r²SCAN's mean masses were 8% off for the electrons of 12 semiconductors and 13% off for the holes of nine, which were mostly too light."}, "notes": ["A carrier's mass is the harmonic mean over directions.", "The distance to the next band is the least at one k-point, among the states within 0.1 eV of the edge.", "Spin–orbit coupling on its heavy atoms can change the masses markedly.", "Coordinates of k are in the reciprocal axes of the conventional cell."], "caution": "The crystal's structure or ground state is in some doubt; see the notes after the results.", "structure": {"cell": {"a": 7.416, "b": 17.507, "c": 11.175}, "sites": [["Cs", "4c", 0, 0.2373, 0.25], ["Cs", "8f", 0, 0.3885, 0.5548], ["Na", "4a", 0, 0, 0], ["Pb", "8f", 0, 0.1715, 0.6137], ["Pb", "8g", 0.2179, 0.9528, 0.25]], "relaxed_in": "r²SCAN", "starting_structure": "a measured one from the Crystallography Open Database"}, "values": {"electron_mass_mₑ": 0.45, "electron_masses_by_direction_mₑ": {"along b": 0.33, "along c": 0.46, "along a": 0.69}, "electron_density_of_states_mass_mₑ": 0.46, "effective_density_of_conduction_states_at_300_K_per_cm3": 7.8e+18, "conduction_bottom_at": "zone-boundary point k = (0, 1, 0)", "distance_to_the_next_conduction_band_eV": 0.19, "hole_mass_mₑ": 0.53, "hole_masses_by_direction_mₑ": {"along a": 0.19, "along c": 3.1, "along b": 12}, "hole_density_of_states_mass_mₑ": 2.4, "effective_density_of_valence_states_at_300_K_per_cm3": 9.5e+19, "valence_top_at": "near k = (0.47, 0, 0)", "distance_to_the_next_valence_band_eV": 0.0}, "ground_state": {"method": "r²SCAN", "program": "dft", "energy_above_hull_meV_per_atom": 0, "magnetic_order": "none"}, "notes_on_the_results": {"notes": ["The remaining notes are on the crystal's structure and ground state.", "Spin–orbit coupling narrows the gap in r²SCAN little, if at all. In our tests on such compounds of Pb, Bi or Po, that gap was typically 20 to 30% narrower than HSE06's, which may itself be too wide."]}, "run_times": {"this_property": ["r²SCAN single point with band energies, 6 runs (16 atoms, 45 k-points): from 12 s (bands at 18 k-points) to 57 s (bands at 237 k-points) on 16 vCPUs (AMD EPYC), summing to 4.0 min.", "r²SCAN single point with band energies (16 atoms, 45 k-points, bands at 1 k-point): 22 s on 4 vCPUs (AMD EPYC).", "BoltzTraP2, band interpolation and Boltzmann transport (16 atoms, 6 bands, 596 irreducible k-points): 7 s on 4 vCPUs (Intel Xeon).", "Together these used 66 vCPU-minutes."]}}